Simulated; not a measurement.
{"material": "P4/nmm BiOCl(001) on Fm-3m TaN(100)", "what": "A dielectric film's permittivity, and the inverse capacitance of its ideal interface, calculated in r²SCAN+rVV10", "check_against_measurements": "The interface capacitance from this method failed its check against measurements, so it is only an ideal, abrupt interface's and shouldn't be taken for a real device's. On six measured capacitors it did worse than guessing, being about 60 m²/F too low for two of amorphous Al₂O₃, for which sapphire stood in, and from 7 too low to 9 too high for the others. The permittivities were far better than guessing, but also missed the bars that were set beforehand: the static one through a few crystals with soft modes, and the electronic one narrowly.", "cell": {"method": "Both lattices are from r²SCAN+rVV10 in VASP, and the electrode is strained to fit the film. This is the pair's smallest fit, whose faces needn't be those that would grow. The learned potential PET-MAD, with D3's dispersion, relaxed 32 placings and chose the endings and how the two lie. r²SCAN+rVV10 in our DFT code then relaxed the stack to 0.01 eV/Å, within any symmetry that it nearly had, and with the electrode's last 3 Å held where that potential left it. The DFT runs have no spin. It wasn't searched for unstable modes, and nothing tests whether the two would react.", "film": {"bulk_lattice_lengths_A": [3.893, 3.893, 7.352], "atoms": 150, "thickness_between_outer_atoms_A": 34.9, "plane_at_the_interface_before_relaxing": "5 Cl"}, "electrode": {"bulk_lattice_lengths_A": [4.389, 4.389, 4.389], "atoms": 80, "thickness_between_outer_atoms_A": 9.4, "plane_at_the_interface_before_relaxing": "8 Ta and 8 N", "strain_in_the_plane": "−0.8% and −0.8%"}, "shortest_distance_across": "2.71 Å, from the electrode's Ta to the film's Cl"}, "with_frozen_ions": {"method": "r²SCAN+rVV10, with electrons and then holes drawn in by a charged sheet over the film. The ions are frozen.", "program": "our DFT code", "no_value": "The gate changed the filling of the film's own levels by more than our limit, which is 2% of the added carriers, with both electrons and holes. That says nothing of a real stack's leakage, since this functional's gaps are too narrow and the levels may belong to the film's cut faces."}, "bulk_crystal": {"method": "The dielectric response of the film's bulk crystal in r²SCAN+rVV10, along the film's normal, at 0 K and in a fixed cell", "program": "our DFT code", "known_error": "Against measurements, the electronic value was 5% too high on average (41 crystals). The static one was a median of 5% off (43), but up to 60% too high where a mode is soft, and over three times too high in rutile.", "pressure_at_this_lattice_GPa": -0.1, "static_permittivity": 11.8, "electronic_permittivity": 4.77}, "structure": {"about": "As relaxed above. The first 150 atoms are the film's.", "cell_in_the_plane_A": [[3.893, 7.786], [-7.786, 3.893]], "symbols": "Cl Bi O O Bi Cl Cl Bi O O Bi Cl Cl Bi O O Bi Cl Cl Bi O O Bi Cl Cl Bi O O Bi Cl Cl Bi O O Bi Cl Cl Bi O O Bi Cl Cl Bi O O Bi Cl Cl Bi O O Bi Cl Cl Bi O O Bi Cl Cl Bi O O Bi Cl Cl Bi O O Bi Cl Cl Bi O O Bi Cl Cl Bi O O Bi Cl Cl Bi O O Bi Cl Cl Bi O O Bi Cl Cl Bi O O Bi Cl Cl Bi O O Bi Cl Cl Bi O O Bi Cl Cl Bi O O Bi Cl Cl Bi O O Bi Cl Cl Bi O O Bi Cl Cl Bi O O Bi Cl Cl Bi O O Bi Cl Cl Bi O O Bi Cl Ta N Ta N Ta N Ta N Ta N Ta N Ta N Ta N Ta N Ta N Ta N Ta N Ta N Ta N Ta N Ta N Ta N Ta N Ta N Ta N Ta N Ta N Ta N Ta N Ta N Ta N Ta N Ta N Ta N Ta N Ta N Ta N Ta N Ta N Ta N Ta N Ta N Ta N Ta N Ta N", "positions_A": "-1.90 3.95 52.53; -3.85 5.90 51.17; -3.85 3.95 49.92; -1.90 5.90 49.92; -1.90 3.95 48.67; -3.85 5.90 47.33; -1.90 3.95 45.13; -3.85 5.90 43.81; -3.85 3.95 42.55; -1.90 5.90 42.55; -1.90 3.95 41.31; -3.85 5.90 39.97; -1.90 3.96 37.77; -3.84 5.90 36.46; -3.84 3.96 35.20; -1.90 5.90 35.20; -1.90 3.96 33.95; -3.84 5.90 32.60; -1.90 3.96 30.41; -3.84 5.91 29.11; -3.84 3.96 27.84; -1.89 5.91 27.84; -1.89 3.96 26.61; -3.84 5.91 25.23; -1.90 3.95 23.03; -3.83 5.93 21.75; -3.83 3.99 20.50; -1.89 5.93 20.45; -1.90 3.95 19.31; -3.78 6.24 17.67; -1.90 7.84 52.53; -3.85 9.79 51.17; -3.85 7.84 49.92; -1.90 9.79 49.92; -1.90 7.84 48.67; -3.85 9.79 47.33; -1.90 7.85 45.13; -3.85 9.79 43.81; -3.85 7.85 42.55; -1.90 9.79 42.55; -1.90 7.85 41.31; -3.85 9.79 39.97; -1.90 7.85 37.77; -3.84 9.80 36.46; -3.84 7.85 35.20; -1.90 9.80 35.20; -1.90 7.85 33.95; -3.84 9.80 32.60; -1.90 7.85 30.41; -3.84 9.80 29.11; -3.84 7.85 27.84; -1.89 9.80 27.84; -1.90 7.85 26.61; -3.84 9.80 25.23; -1.89 7.88 23.02; -3.85 9.81 21.75; -3.85 7.90 20.45; -1.90 9.82 20.48; -1.87 7.89 19.28; -4.10 9.82 17.60; -5.80 3.95 52.53; 0.04 2.00 51.17; 0.04 0.06 49.92; -5.80 5.90 49.92; -5.80 3.95 48.67; 0.04 2.00 47.33; -5.79 3.95 45.13; 0.05 2.01 43.81; 0.05 0.06 42.55; -5.79 5.90 42.55; -5.79 3.95 41.31; 0.05 2.01 39.97; -5.79 3.96 37.77; 0.05 2.01 36.46; 0.05 0.06 35.20; -5.79 5.90 35.20; -5.79 3.96 33.95; 0.05 2.01 32.60; -5.79 3.96 30.41; 0.05 2.02 29.11; 0.05 0.07 27.84; -5.79 5.91 27.84; -5.79 3.96 26.61; 0.05 2.01 25.23; -5.77 3.96 23.03; 0.07 2.02 21.76; -7.73 3.96 20.44; -5.76 5.92 20.46; -5.76 3.96 19.29; 0.27 1.89 17.62; 1.99 3.95 52.53; 0.04 5.90 51.17; 0.04 3.95 49.92; 1.99 5.90 49.92; 1.99 3.95 48.67; 0.04 5.90 47.33; 1.99 3.95 45.13; 0.05 5.90 43.81; 0.05 3.95 42.55; 1.99 5.90 42.55; 1.99 3.95 41.31; 0.05 5.90 39.97; 1.99 3.96 37.77; 0.05 5.90 36.46; 0.05 3.96 35.20; 1.99 5.90 35.20; 1.99 3.96 33.95; 0.05 5.90 32.60; 2.00 3.96 30.41; 0.05 5.91 29.11; 0.05 3.96 27.84; 2.00 5.91 27.84; 2.00 3.96 26.61; 0.05 5.91 25.23; 2.00 3.97 23.03; 0.05 5.90 21.76; 0.06 3.94 20.48; 1.97 5.91 20.46; 2.00 3.97 19.26; -0.09 5.63 17.67; 1.99 7.84 52.53; 0.04 9.79 51.17; 0.04 7.84 49.92; -1.90 2.00 49.92; 1.99 7.84 48.67; 0.04 9.79 47.33; 1.99 7.85 45.13; 0.05 9.79 43.81; 0.05 7.85 42.55; -1.90 2.01 42.55; 1.99 7.85 41.31; 0.05 9.79 39.97; 1.99 7.85 37.77; 0.05 9.80 36.46; 0.05 7.85 35.20; -1.90 2.01 35.20; 1.99 7.85 33.95; 0.05 9.80 32.60; 2.00 7.85 30.41; 0.05 9.80 29.11; 0.05 7.85 27.84; -1.89 2.01 27.84; 2.00 7.85 26.61; 0.05 9.80 25.23; 1.99 7.86 23.03; 0.06 9.81 21.78; 0.06 7.84 20.48; -1.86 2.00 20.49; 1.98 7.86 19.29; -3.75 2.07 17.98; -2.95 3.83 6.36; -1.00 2.86 6.00; -1.01 2.87 8.28; -2.96 3.85 8.51; -2.85 3.76 10.76; -0.88 2.91 10.45; -1.14 2.84 12.72; -3.01 4.03 12.86; -3.03 3.76 14.90; -1.04 2.91 14.96; -1.00 7.73 6.36; 0.94 6.75 6.00; 0.94 6.77 8.28; -1.01 7.74 8.51; -1.04 7.60 10.75; 0.98 6.78 10.65; 0.82 6.71 13.02; -1.06 7.90 12.86; -0.89 7.69 14.91; 1.08 6.85 15.29; 1.92 8.70 6.36; 3.86 7.73 6.00; 3.86 7.74 8.28; 1.91 8.72 8.51; 1.94 8.84 10.76; 3.72 7.69 10.45; -3.81 11.67 12.71; 1.97 8.55 12.87; 1.80 8.78 14.90; 3.86 7.75 14.93; 0.94 1.89 6.36; -4.90 4.81 6.00; -4.90 4.82 8.28; 0.93 1.90 8.51; -6.88 5.65 10.77; -4.85 4.84 10.65; -5.04 4.80 13.01; 0.88 2.05 12.92; -6.77 5.79 15.02; -4.85 4.81 15.31; -0.03 4.81 6.36; 1.92 3.83 6.00; 1.91 3.85 8.28; -0.04 4.82 8.51; -0.15 4.91 10.77; 1.85 3.83 10.68; -5.77 7.78 13.09; 0.01 4.66 12.91; 0.03 4.98 15.02; 1.82 3.85 15.39; 2.89 5.78 6.36; -2.95 8.70 6.00; -2.96 8.71 8.28; 2.88 5.80 8.51; -4.80 9.59 10.77; -2.82 8.76 10.46; -3.08 8.66 12.72; 2.83 5.93 12.91; -4.92 9.60 15.01; -2.95 8.68 14.94; -1.98 10.65 6.36; -0.03 9.67 6.00; -0.04 9.69 8.28; -1.99 10.66 8.51; -2.09 10.76 10.75; -0.08 9.67 10.61; 0.09 9.74 12.94; -1.93 10.50 12.85; -5.84 2.97 14.90; -0.14 9.66 15.20; -3.92 6.75 6.36; -1.98 5.78 6.00; -1.98 5.79 8.28; -3.93 6.77 8.51; -3.91 6.91 10.77; -2.13 5.76 10.45; -1.86 5.85 12.71; -3.89 6.62 12.90; -4.04 6.77 15.01; -1.99 5.80 14.95"}, "run_times": ["structure search with the learned potential PET-MAD and D3 (230 atoms): 543 s on 16 vCPUs (AMD EPYC).", "r²SCAN+rVV10 relaxation of the stack in our DFT code (230 atoms): 756 s on 32 vCPUs (AMD EPYC).", "r²SCAN+rVV10 gating of the stack with frozen ions in our DFT code, 2 runs (230 atoms): 1,157 to 1,426 s each on 32 vCPUs (AMD EPYC).", "r²SCAN+rVV10 dielectric response of the bulk crystal in our DFT code (6 atoms): 39 s on 16 vCPUs (AMD EPYC)."]}